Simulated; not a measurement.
{"material": "amorphous Ti₀.₆Pr₀.₄O₁.₈ on GaN", "family": "amorphous insulators on GaN and silicon carbide", "design": {"channel": "GaN", "host": "Ti", "guest": "Pr", "share": 0.4, "nitrogen": 0}, "what": "one periodic stack of amorphous Ti₀.₆Pr₀.₄O₁.₈ and GaN(0001), with two interfaces", "formula": "Ga120Pr14Ti21H18N120O72", "method": "Quenched from the melt with the learned potential PET-MAD, and partly relaxed in r²SCAN (our DFT code) with the channel's inner planes held. The barriers use this stack's line-up, HSE06 edges for the channel, and dielectric-dependent PBE0 edges for the vibrating glass. The channel is two mirrored halves, whose backs are capped with hydrogen and face each other across a gap.", "check_against_measurements": {"summary": "Barriers for holes were compared with 18 photoemission values from three groups, mostly of simple oxides on GaN. A change of insulator within one group's values was 0.63 eV off, against 1.03 eV for predicting no change, but among the metal oxides alone it was hardly better than predicting no change. Barriers for electrons failed the same check (1.6 eV off, no better than no change), and oxynitrides, the interface's own dipole and the other properties are unchecked.", "properties": {"barrier for holes": {"bar": "missed, with an error in a change of 0.63 eV, where 0.5 was allowed and predicting no change gives 1.03", "least_change_taken_as_resolved": "0.65 eV"}}, "failed": {"barrier for electrons": "an error in a change of 1.63 eV, against a bar of 0.50 and 1.60 for predicting no change"}}, "known_limit": "Against 12 measured cases on GaN and SiC, ten of this method's conduction edges were within about 0.8 eV, as often high as low. MgO's was about 3 eV too low, and that of an oxide of Al and Ti 1.5 eV too high. So a change in the barrier for electrons between insulators was no better than predicting none. Where our DFT code holds a lanthanide's 4f shell in the core, it uses pslibrary's PAW files with an added f projector. That projector was set by agreement with VASP, so a repeat in VASP isn't wholly independent.", "caveats": ["The learned potential treated Pr as La. DFT has Pr with its 4f shell in the core, so the edges leave out any 4f levels.", "By our own rule, a cell is partly crystallised if its cations' strongest Bragg peak is over half a perfect crystal's. Glassy ones have 0.15 to 0.4 of it, and some lie between.", "The hybrid's gaps of these glasses can miss those of real films by about 2 eV either way. Silica's is 9.9 eV against a measured 8.9 (Afanas'ev and Stesmans, 2000), and MgO's barriers on GaN are 2.3 eV for holes and 0.1 for electrons, against a measured 1.2 and 2.8 (Supardan and colleagues, 2019)."], "against_photoemission": "This very pair wasn't compared. In the check's TiO₂ on GaN, the insulator's conduction edge over the channel's valence edge is 0.53 eV above one group's measured value, and the barrier for holes is 0.34 eV above one group's measured value. This design may miss by another amount.", "quench_ps": 13.8, "partly_crystallised": false, "strongest_bragg_peak_of_the_cations": 0.216, "barriers_ev": {"electrons": 0.829, "holes": 1.158}, "r2scan_gap_at_one_k_point_ev": 2.354, "largest_force_left_ev_angstrom": 0.096, "structure_from_learned_potential": {"lattice_angstrom": [[9.567, 5.524, 0.0], [-9.567, 5.524, 0.0], [0.0, 0.0, 44.928]], "sites_fractional": [["Ga", 0.9969, 0.5008, 0.6235], ["Ga", 0.1626, 0.8351, 0.6257], ["Ga", 0.995, 0.9965, 0.6261], ["Ga", 0.1676, 0.3329, 0.6227], ["Ga", 0.3273, 0.6659, 0.621], ["Ga", 0.3314, 0.1701, 0.6264], ["Ga", 0.4949, 0.5008, 0.6254], ["Ga", 0.6593, 0.8299, 0.6254], ["Ga", 0.4989, 0.0032, 0.6232], ["Ga", 0.6646, 0.338, 0.6238], ["Ga", 0.8327, 0.6688, 0.6232], ["Ga", 0.8315, 0.1672, 0.6238], ["N", 0.1611, 0.669, 0.61], ["N", 0.3309, 0.0022, 0.6117], ["N", 0.1621, 0.1612, 0.6106], ["N", 0.3318, 0.5008, 0.6086], ["N", 0.4971, 0.8349, 0.6097], ["N", 0.4969, 0.336, 0.6105], ["N", 0.6631, 0.6668, 0.6113], ["N", 0.8279, 0.9969, 0.6112], ["N", 0.6666, 0.1713, 0.61], ["N", 0.8316, 0.5016, 0.6092], ["N", 0.9983, 0.8344, 0.6096], ["N", 0.9983, 0.3335, 0.6104], ["Ga", 0.1654, 0.6674, 0.5664], ["Ga", 0.3325, 0.0004, 0.5673], ["Ga", 0.166, 0.1649, 0.5671], ["Ga", 0.3336, 0.4997, 0.5659], ["Ga", 0.5005, 0.834, 0.5663], ["Ga", 0.4993, 0.3336, 0.567], ["Ga", 0.6659, 0.6665, 0.5671], ["Ga", 0.833, 0.9992, 0.5672], ["Ga", 0.6671, 0.1677, 0.5665], ["Ga", 0.8331, 0.5001, 0.5663], ["Ga", 0.0002, 0.8339, 0.5667], ["Ga", 0.9999, 0.3333, 0.5666], ["N", 0.0, 0.5, 0.5524], ["N", 0.1667, 0.8333, 0.5524], ["N", 0.0, 0.0, 0.5524], ["N", 0.1667, 0.3333, 0.5524], ["N", 0.3333, 0.6667, 0.5524], ["N", 0.3333, 0.1667, 0.5524], ["N", 0.5, 0.5, 0.5524], ["N", 0.6667, 0.8333, 0.5524], ["N", 0.5, 0.0, 0.5524], ["N", 0.6667, 0.3333, 0.5524], ["N", 0.8333, 0.6667, 0.5524], ["N", 0.8333, 0.1667, 0.5524], ["Ga", 0.0, 0.5, 0.5089], ["Ga", 0.1667, 0.8333, 0.5089], ["Ga", 0.0, 0.0, 0.5089], ["Ga", 0.1667, 0.3333, 0.5089], ["Ga", 0.3333, 0.6667, 0.5089], ["Ga", 0.3333, 0.1667, 0.5089], ["Ga", 0.5, 0.5, 0.5089], ["Ga", 0.6667, 0.8333, 0.5089], ["Ga", 0.5, 0.0, 0.5089], ["Ga", 0.6667, 0.3333, 0.5089], ["Ga", 0.8333, 0.6667, 0.5089], ["Ga", 0.8333, 0.1667, 0.5089], ["N", 0.1667, 0.6667, 0.4946], ["N", 0.3333, 1.0, 0.4946], ["N", 0.1667, 0.1667, 0.4946], ["N", 0.3333, 0.5, 0.4946], ["N", 0.5, 0.8333, 0.4946], ["N", 0.5, 0.3333, 0.4946], ["N", 0.6667, 0.6667, 0.4946], ["N", 0.8333, 1.0, 0.4946], ["N", 0.6667, 0.1667, 0.4946], ["N", 0.8333, 0.5, 0.4946], ["N", 0.0, 0.8333, 0.4946], ["N", 1.0, 0.3333, 0.4946], ["Ga", 0.1667, 0.6667, 0.4511], ["Ga", 0.3333, 1.0, 0.4511], ["Ga", 0.1667, 0.1667, 0.4511], ["Ga", 0.3333, 0.5, 0.4511], ["Ga", 0.5, 0.8333, 0.4511], ["Ga", 0.5, 0.3333, 0.4511], ["Ga", 0.6667, 0.6667, 0.4511], ["Ga", 0.8333, 1.0, 0.4511], ["Ga", 0.6667, 0.1667, 0.4511], ["Ga", 0.8333, 0.5, 0.4511], ["Ga", 0.0, 0.8333, 0.4511], ["Ga", 1.0, 0.3333, 0.4511], ["N", 0.0, 0.5, 0.4368], ["N", 0.1667, 0.8333, 0.4368], ["N", 0.0, 0.0, 0.4368], ["N", 0.1667, 0.3333, 0.4368], ["N", 0.3333, 0.6667, 0.4368], ["N", 0.3333, 0.1667, 0.4368], ["N", 0.5, 0.5, 0.4368], ["N", 0.6667, 0.8333, 0.4368], ["N", 0.5, 0.0, 0.4368], ["N", 0.6667, 0.3333, 0.4368], ["N", 0.8333, 0.6667, 0.4368], ["N", 0.8333, 0.1667, 0.4368], ["Ga", 0.0, 0.5, 0.3933], ["Ga", 0.1667, 0.8333, 0.3933], ["Ga", 0.0, 0.0, 0.3933], ["Ga", 0.1667, 0.3333, 0.3933], ["Ga", 0.3333, 0.6667, 0.3933], ["Ga", 0.3333, 0.1667, 0.3933], ["Ga", 0.5, 0.5, 0.3933], ["Ga", 0.6667, 0.8333, 0.3933], ["Ga", 0.5, 0.0, 0.3933], ["Ga", 0.6667, 0.3333, 0.3933], ["Ga", 0.8333, 0.6667, 0.3933], ["Ga", 0.8333, 0.1667, 0.3933], ["N", 0.1667, 0.6667, 0.379], ["N", 0.3333, 1.0, 0.379], ["N", 0.1667, 0.1667, 0.379], ["N", 0.3333, 0.5, 0.379], ["N", 0.5, 0.8333, 0.379], ["N", 0.5, 0.3333, 0.379], ["N", 0.6667, 0.6667, 0.379], ["N", 0.8333, 1.0, 0.379], ["N", 0.6667, 0.1667, 0.379], ["N", 0.8333, 0.5, 0.379], ["N", 0.0, 0.8333, 0.379], ["N", 1.0, 0.3333, 0.379], ["H", 0.3333, 1.0, 0.3563], ["H", 0.1667, 0.1667, 0.3563], ["H", 0.3333, 0.5, 0.3563], ["H", 0.5, 0.8333, 0.3563], ["H", 0.6667, 0.6667, 0.3563], ["H", 0.6667, 0.1667, 0.3563], ["H", 0.8333, 0.5, 0.3563], ["H", 0.0, 0.8333, 0.3563], ["H", 1.0, 0.3333, 0.3563], ["Ga", 0.9969, 0.4936, 0.0043], ["Ga", 0.1691, 0.8315, 0.0002], ["Ga", 0.0086, 0.0047, 0.9971], ["Ga", 0.165, 0.3303, 0.9985], ["Ga", 0.3342, 0.663, 0.0016], ["Ga", 0.3444, 0.165, 0.0001], ["Ga", 0.5012, 0.4983, 0.0016], ["Ga", 0.6679, 0.8277, 0.0006], ["Ga", 0.5014, 0.9945, 0.9971], ["Ga", 0.6693, 0.3324, 0.0019], ["Ga", 0.8336, 0.6626, 0.0008], ["Ga", 0.8287, 0.1583, 0.9982], ["N", 0.1674, 0.6635, 0.0149], ["N", 0.3367, 0.9946, 0.0137], ["N", 0.1748, 0.1678, 0.0132], ["N", 0.3308, 0.4954, 0.0146], ["N", 0.501, 0.8302, 0.0141], ["N", 0.5049, 0.3348, 0.0154], ["N", 0.6687, 0.6639, 0.015], ["N", 0.8368, 0.9963, 0.0131], ["N", 0.665, 0.1614, 0.0135], ["N", 0.8341, 0.4992, 0.0163], ["N", 0.0021, 0.8334, 0.0127], ["N", 0.996, 0.324, 0.0138], ["Ga", 0.1674, 0.6671, 0.0583], ["Ga", 0.3345, 0.9995, 0.0574], ["Ga", 0.1678, 0.1667, 0.0569], ["Ga", 0.3324, 0.4988, 0.0579], ["Ga", 0.5004, 0.8338, 0.0576], ["Ga", 0.5005, 0.3335, 0.0583], ["Ga", 0.667, 0.6665, 0.0582], ["Ga", 0.8345, 0.9998, 0.057], ["Ga", 0.6664, 0.1652, 0.0573], ["Ga", 0.8329, 0.5002, 0.059], ["Ga", 0.0004, 0.8341, 0.057], ["Ga", 0.9994, 0.3307, 0.0577], ["N", 0.0, 0.5, 0.0721], ["N", 0.1667, 0.8333, 0.0721], ["N", 0.0, 0.0, 0.0721], ["N", 0.1667, 0.3333, 0.0721], ["N", 0.3333, 0.6667, 0.0721], ["N", 0.3333, 0.1667, 0.0721], ["N", 0.5, 0.5, 0.0721], ["N", 0.6667, 0.8333, 0.0721], ["N", 0.5, 0.0, 0.0721], ["N", 0.6667, 0.3333, 0.0721], ["N", 0.8333, 0.6667, 0.0721], ["N", 0.8333, 0.1667, 0.0721], ["Ga", 0.0, 0.5, 0.1156], ["Ga", 0.1667, 0.8333, 0.1156], ["Ga", 0.0, 0.0, 0.1156], ["Ga", 0.1667, 0.3333, 0.1156], ["Ga", 0.3333, 0.6667, 0.1156], ["Ga", 0.3333, 0.1667, 0.1156], ["Ga", 0.5, 0.5, 0.1156], ["Ga", 0.6667, 0.8333, 0.1156], ["Ga", 0.5, 0.0, 0.1156], ["Ga", 0.6667, 0.3333, 0.1156], ["Ga", 0.8333, 0.6667, 0.1156], ["Ga", 0.8333, 0.1667, 0.1156], ["N", 0.1667, 0.6667, 0.1299], ["N", 0.3333, 1.0, 0.1299], ["N", 0.1667, 0.1667, 0.1299], ["N", 0.3333, 0.5, 0.1299], ["N", 0.5, 0.8333, 0.1299], ["N", 0.5, 0.3333, 0.1299], ["N", 0.6667, 0.6667, 0.1299], ["N", 0.8333, 1.0, 0.1299], ["N", 0.6667, 0.1667, 0.1299], ["N", 0.8333, 0.5, 0.1299], ["N", 0.0, 0.8333, 0.1299], ["N", 1.0, 0.3333, 0.1299], ["Ga", 0.1667, 0.6667, 0.1734], ["Ga", 0.3333, 1.0, 0.1734], ["Ga", 0.1667, 0.1667, 0.1734], ["Ga", 0.3333, 0.5, 0.1734], ["Ga", 0.5, 0.8333, 0.1734], ["Ga", 0.5, 0.3333, 0.1734], ["Ga", 0.6667, 0.6667, 0.1734], ["Ga", 0.8333, 1.0, 0.1734], ["Ga", 0.6667, 0.1667, 0.1734], ["Ga", 0.8333, 0.5, 0.1734], ["Ga", 0.0, 0.8333, 0.1734], ["Ga", 1.0, 0.3333, 0.1734], ["N", 0.0, 0.5, 0.1877], ["N", 0.1667, 0.8333, 0.1877], ["N", 0.0, 0.0, 0.1877], ["N", 0.1667, 0.3333, 0.1877], ["N", 0.3333, 0.6667, 0.1877], ["N", 0.3333, 0.1667, 0.1877], ["N", 0.5, 0.5, 0.1877], ["N", 0.6667, 0.8333, 0.1877], ["N", 0.5, 0.0, 0.1877], ["N", 0.6667, 0.3333, 0.1877], ["N", 0.8333, 0.6667, 0.1877], ["N", 0.8333, 0.1667, 0.1877], ["Ga", 0.0, 0.5, 0.2312], ["Ga", 0.1667, 0.8333, 0.2312], ["Ga", 0.0, 0.0, 0.2312], ["Ga", 0.1667, 0.3333, 0.2312], ["Ga", 0.3333, 0.6667, 0.2312], ["Ga", 0.3333, 0.1667, 0.2312], ["Ga", 0.5, 0.5, 0.2312], ["Ga", 0.6667, 0.8333, 0.2312], ["Ga", 0.5, 0.0, 0.2312], ["Ga", 0.6667, 0.3333, 0.2312], ["Ga", 0.8333, 0.6667, 0.2312], ["Ga", 0.8333, 0.1667, 0.2312], ["N", 0.1667, 0.6667, 0.2455], ["N", 0.3333, 1.0, 0.2455], ["N", 0.1667, 0.1667, 0.2455], ["N", 0.3333, 0.5, 0.2455], ["N", 0.5, 0.8333, 0.2455], ["N", 0.5, 0.3333, 0.2455], ["N", 0.6667, 0.6667, 0.2455], ["N", 0.8333, 1.0, 0.2455], ["N", 0.6667, 0.1667, 0.2455], ["N", 0.8333, 0.5, 0.2455], ["N", 0.0, 0.8333, 0.2455], ["N", 1.0, 0.3333, 0.2455], ["H", 0.3333, 1.0, 0.2682], ["H", 0.1667, 0.1667, 0.2682], ["H", 0.3333, 0.5, 0.2682], ["H", 0.5, 0.8333, 0.2682], ["H", 0.6667, 0.6667, 0.2682], ["H", 0.6667, 0.1667, 0.2682], ["H", 0.8333, 0.5, 0.2682], ["H", 0.0, 0.8333, 0.2682], ["H", 1.0, 0.3333, 0.2682], ["O", 0.9124, 0.9968, 0.7784], ["Ti", 0.9144, 0.2681, 0.7657], ["Pr", 0.6358, 0.1906, 0.8154], ["Ti", 0.6636, 0.0015, 0.6814], ["O", 0.0655, 0.428, 0.861], ["Pr", 0.9806, 0.2194, 0.9202], ["O", 0.153, 0.3251, 0.9573], ["O", 0.9221, 0.1558, 0.7336], ["O", 0.8821, 0.6702, 0.8174], ["O", 0.0394, 0.6633, 0.7694], ["O", 0.848, 0.6668, 0.6644], ["O", 0.9281, 0.6527, 0.7143], ["O", 0.5984, 0.4974, 0.8349], ["O", 0.6162, 0.8214, 0.668], ["Ti", 0.1442, 0.645, 0.9447], ["O", 0.0756, 0.9582, 0.824], ["O", 0.0592, 0.43, 0.746], ["O", 0.7933, 0.3962, 0.8452], ["Ti", 0.8385, 0.5051, 0.684], ["Ti", 0.711, 0.6202, 0.8048], ["O", 0.1808, 0.1334, 0.7705], ["O", 0.7106, 0.3537, 0.9616], ["O", 0.9962, 0.5016, 0.9628], ["O", 0.4046, 0.4517, 0.7809], ["Pr", 0.1943, 0.9079, 0.7695], ["O", 0.8234, 0.9757, 0.9104], ["Pr", 0.0095, 0.5272, 0.815], ["Pr", 0.6876, 0.8659, 0.8648], ["O", 0.3676, 0.8284, 0.7782], ["O", 0.0472, 0.9296, 0.7261], ["O", 0.1948, 0.6078, 0.9061], ["O", 0.6987, 0.4613, 0.9061], ["Pr", 0.2734, 0.1035, 0.8599], ["O", 0.8878, 0.3786, 0.9102], ["O", 0.6443, 0.8013, 0.9594], ["O", 0.3102, 0.656, 0.6618], ["Ti", 0.8718, 0.5425, 0.7498], ["Ti", 0.3337, 0.275, 0.7913], ["O", 0.4865, 0.5062, 0.9608], ["O", 0.8216, 0.7512, 0.8718], ["O", 0.2577, 0.6064, 0.8126], ["Ti", 0.7205, 0.9384, 0.79], ["O", 0.3588, 0.2072, 0.667], ["Pr", 0.2891, 0.4684, 0.8588], ["Pr", 0.366, 0.8565, 0.8929], ["O", 0.527, 0.9844, 0.9559], ["O", 0.7889, 0.3922, 0.7185], ["Ti", 0.3354, 0.3369, 0.6905], ["O", 0.4718, 0.5159, 0.6665], ["Pr", 0.0356, 0.337, 0.6963], ["Ti", 0.9992, 0.8305, 0.6869], ["Ti", 0.8276, 0.4994, 0.9375], ["O", 0.4163, 0.76, 0.7188], ["Ti", 0.9793, 0.7969, 0.8519], ["Ti", 0.4856, 0.9075, 0.743], ["Pr", 0.53, 0.1998, 0.7037], ["O", 0.2266, 0.2522, 0.825], ["Ti", 0.0211, 0.0961, 0.8113], ["O", 0.7335, 0.1133, 0.7795], ["Pr", 0.3188, 0.2918, 0.9334], ["O", 0.6766, 0.3686, 0.6647], ["O", 0.4052, 0.182, 0.9615], ["O", 0.4032, 0.514, 0.9072], ["O", 0.3288, 0.9012, 0.8397], ["O", 0.3201, 0.6509, 0.9587], ["O", 0.6196, 0.0321, 0.8994], ["O", 0.311, 0.4957, 0.7099], ["O", 0.191, 0.2448, 0.8892], ["O", 0.8345, 0.382, 0.7795], ["O", 0.4469, 0.3374, 0.7187], ["Pr", 0.9444, 0.8451, 0.9247], ["O", 0.635, 0.0433, 0.7184], ["O", 0.1649, 0.2153, 0.7137], ["O", 0.535, 0.2534, 0.8644], ["O", 0.9742, 0.4858, 0.6652], ["O", 0.1428, 0.8427, 0.6668], ["O", 0.1805, 0.811, 0.9586], ["O", 0.5908, 0.9438, 0.8209], ["O", 0.5296, 0.0261, 0.6642], ["O", 0.5357, 0.786, 0.9115], ["O", 0.6931, 0.7713, 0.8118], ["O", 0.358, 0.0533, 0.9024], ["O", 0.9672, 0.9525, 0.6664], ["Ti", 0.4264, 0.646, 0.6857], ["Ti", 0.6651, 0.9555, 0.9349], ["O", 0.828, 0.6437, 0.9593], ["O", 0.9971, 0.646, 0.9182], ["O", 0.8227, 0.1469, 0.6657], ["O", 0.1804, 0.3273, 0.6626], ["Ti", 0.6697, 0.4296, 0.8643], ["Pr", 0.2975, 0.5673, 0.7601], ["Pr", 0.5701, 0.1886, 0.9239], ["O", 0.4323, 0.7301, 0.8561], ["O", 0.8064, 0.123, 0.9568], ["O", 0.0351, 0.0243, 0.9565], ["O", 0.0202, 0.2732, 0.796], ["Ti", 0.4646, 0.6355, 0.938], ["O", 0.4331, 0.1889, 0.8002], ["O", 0.6044, 0.8418, 0.7617], ["O", 0.0903, 0.9085, 0.8822], ["Ti", 0.3935, 0.8005, 0.8216], ["Ti", 0.0478, 0.0875, 0.7391], ["Ti", 0.0181, 0.525, 0.8869], ["O", 0.387, 0.0034, 0.7377], ["O", 0.7374, 0.5686, 0.7666], ["O", 0.0365, 0.661, 0.859], ["O", 0.8791, 0.0475, 0.8348]]}, "structure_after_r2scan": {"lattice_angstrom": [[9.567, 5.524, 0.0], [-9.567, 5.524, 0.0], [0.0, 0.0, 44.928]], "sites_fractional": [["Ga", 0.9971, 0.5002, 0.6243], ["Ga", 0.1628, 0.8347, 0.626], ["Ga", 0.9951, 0.9959, 0.6264], ["Ga", 0.1682, 0.3324, 0.623], ["Ga", 0.3279, 0.6656, 0.6216], ["Ga", 0.3323, 0.1703, 0.6268], ["Ga", 0.4952, 0.5008, 0.6258], ["Ga", 0.6599, 0.83, 0.6256], ["Ga", 0.4995, 0.0033, 0.6233], ["Ga", 0.6652, 0.3378, 0.6238], ["Ga", 0.8329, 0.6682, 0.6237], ["Ga", 0.8324, 0.1675, 0.6241], ["N", 0.1613, 0.6683, 0.6104], ["N", 0.3312, 0.0019, 0.6118], ["N", 0.1627, 0.1606, 0.6108], ["N", 0.3325, 0.501, 0.6088], ["N", 0.4975, 0.8348, 0.6099], ["N", 0.4973, 0.3363, 0.6106], ["N", 0.6636, 0.6668, 0.6114], ["N", 0.8284, 0.9971, 0.6113], ["N", 0.6674, 0.1712, 0.61], ["N", 0.8328, 0.5018, 0.6094], ["N", 0.9985, 0.834, 0.6098], ["N", 0.9991, 0.3338, 0.6106], ["Ga", 0.1653, 0.6672, 0.5668], ["Ga", 0.3325, 0.0005, 0.5675], ["Ga", 0.1661, 0.1648, 0.5673], ["Ga", 0.3337, 0.4998, 0.5661], ["Ga", 0.5004, 0.8339, 0.5665], ["Ga", 0.4992, 0.3338, 0.5672], ["Ga", 0.666, 0.6665, 0.5673], ["Ga", 0.8331, 0.9992, 0.5674], ["Ga", 0.6672, 0.1678, 0.5666], ["Ga", 0.8334, 0.5003, 0.5665], ["Ga", 0.0002, 0.8338, 0.5669], ["Ga", 1.0, 0.3335, 0.5668], ["N", 0.0, 0.5, 0.5524], ["N", 0.1667, 0.8333, 0.5524], ["N", 0.0, 0.0, 0.5524], ["N", 0.1667, 0.3333, 0.5524], ["N", 0.3333, 0.6667, 0.5524], ["N", 0.3333, 0.1667, 0.5524], ["N", 0.5, 0.5, 0.5524], ["N", 0.6667, 0.8333, 0.5524], ["N", 0.5, 0.0, 0.5524], ["N", 0.6667, 0.3333, 0.5524], ["N", 0.8333, 0.6667, 0.5524], ["N", 0.8333, 0.1667, 0.5524], ["Ga", 0.0, 0.5, 0.5089], ["Ga", 0.1667, 0.8333, 0.5089], ["Ga", 0.0, 0.0, 0.5089], ["Ga", 0.1667, 0.3333, 0.5089], ["Ga", 0.3333, 0.6667, 0.5089], ["Ga", 0.3333, 0.1667, 0.5089], ["Ga", 0.5, 0.5, 0.5089], ["Ga", 0.6667, 0.8333, 0.5089], ["Ga", 0.5, 0.0, 0.5089], ["Ga", 0.6667, 0.3333, 0.5089], ["Ga", 0.8333, 0.6667, 0.5089], ["Ga", 0.8333, 0.1667, 0.5089], ["N", 0.1667, 0.6667, 0.4946], ["N", 0.3333, 1.0, 0.4946], ["N", 0.1667, 0.1667, 0.4946], ["N", 0.3333, 0.5, 0.4946], ["N", 0.5, 0.8333, 0.4946], ["N", 0.5, 0.3333, 0.4946], ["N", 0.6667, 0.6667, 0.4946], ["N", 0.8333, 1.0, 0.4946], ["N", 0.6667, 0.1667, 0.4946], ["N", 0.8333, 0.5, 0.4946], ["N", 0.0, 0.8333, 0.4946], ["N", 1.0, 0.3333, 0.4946], ["Ga", 0.1667, 0.6667, 0.4511], ["Ga", 0.3333, 1.0, 0.4511], ["Ga", 0.1667, 0.1667, 0.4511], ["Ga", 0.3333, 0.5, 0.4511], ["Ga", 0.5, 0.8333, 0.4511], ["Ga", 0.5, 0.3333, 0.4511], ["Ga", 0.6667, 0.6667, 0.4511], ["Ga", 0.8333, 1.0, 0.4511], ["Ga", 0.6667, 0.1667, 0.4511], ["Ga", 0.8333, 0.5, 0.4511], ["Ga", 0.0, 0.8333, 0.4511], ["Ga", 1.0, 0.3333, 0.4511], ["N", 0.0, 0.5, 0.4368], ["N", 0.1667, 0.8333, 0.4368], ["N", 0.0, 0.0, 0.4368], ["N", 0.1667, 0.3333, 0.4368], ["N", 0.3333, 0.6667, 0.4368], ["N", 0.3333, 0.1667, 0.4368], ["N", 0.5, 0.5, 0.4368], ["N", 0.6667, 0.8333, 0.4368], ["N", 0.5, 0.0, 0.4368], ["N", 0.6667, 0.3333, 0.4368], ["N", 0.8333, 0.6667, 0.4368], ["N", 0.8333, 0.1667, 0.4368], ["Ga", 0.0, 0.5, 0.3933], ["Ga", 0.1667, 0.8333, 0.3933], ["Ga", 0.0, 0.0, 0.3933], ["Ga", 0.1667, 0.3333, 0.3933], ["Ga", 0.3333, 0.6667, 0.3933], ["Ga", 0.3333, 0.1667, 0.3933], ["Ga", 0.5, 0.5, 0.3933], ["Ga", 0.6667, 0.8333, 0.3933], ["Ga", 0.5, 0.0, 0.3933], ["Ga", 0.6667, 0.3333, 0.3933], ["Ga", 0.8333, 0.6667, 0.3933], ["Ga", 0.8333, 0.1667, 0.3933], ["N", 0.1667, 0.6667, 0.379], ["N", 0.3333, 1.0, 0.379], ["N", 0.1667, 0.1667, 0.379], ["N", 0.3333, 0.5, 0.379], ["N", 0.5, 0.8333, 0.379], ["N", 0.5, 0.3333, 0.379], ["N", 0.6667, 0.6667, 0.379], ["N", 0.8333, 1.0, 0.379], ["N", 0.6667, 0.1667, 0.379], ["N", 0.8333, 0.5, 0.379], ["N", 0.0, 0.8333, 0.379], ["N", 1.0, 0.3333, 0.379], ["H", 0.3333, 1.0, 0.3563], ["H", 0.1667, 0.1667, 0.3563], ["H", 0.3333, 0.5, 0.3563], ["H", 0.5, 0.8333, 0.3563], ["H", 0.6667, 0.6667, 0.3563], ["H", 0.6667, 0.1667, 0.3563], ["H", 0.8333, 0.5, 0.3563], ["H", 0.0, 0.8333, 0.3563], ["H", 1.0, 0.3333, 0.3563], ["Ga", 0.9981, 0.4964, 0.0039], ["Ga", 0.1699, 0.8349, 0.0006], ["Ga", 0.0096, 0.0068, 0.9966], ["Ga", 0.1657, 0.3318, 0.998], ["Ga", 0.3345, 0.6646, 0.0015], ["Ga", 0.346, 0.1679, 1.0], ["Ga", 0.5011, 0.5003, 0.0008], ["Ga", 0.668, 0.8296, 0.0002], ["Ga", 0.5024, 0.9967, 0.9973], ["Ga", 0.6701, 0.3349, 0.0019], ["Ga", 0.8341, 0.6647, 0.9998], ["Ga", 0.8293, 0.1606, 0.9977], ["N", 0.1684, 0.6664, 0.0149], ["N", 0.3382, 0.9975, 0.0139], ["N", 0.1756, 0.1696, 0.0131], ["N", 0.3312, 0.4971, 0.0144], ["N", 0.5016, 0.832, 0.0141], ["N", 0.5063, 0.3383, 0.0154], ["N", 0.6691, 0.6655, 0.0145], ["N", 0.8373, 0.9984, 0.0128], ["N", 0.6662, 0.1639, 0.0136], ["N", 0.8354, 0.5022, 0.0161], ["N", 0.0019, 0.8351, 0.0127], ["N", 0.997, 0.3265, 0.0135], ["Ga", 0.1675, 0.6674, 0.0583], ["Ga", 0.3348, 1.0, 0.0574], ["Ga", 0.1679, 0.167, 0.0567], ["Ga", 0.3325, 0.4989, 0.0577], ["Ga", 0.5004, 0.8339, 0.0575], ["Ga", 0.5007, 0.3342, 0.0582], ["Ga", 0.667, 0.6665, 0.0578], ["Ga", 0.8345, 0.0001, 0.0567], ["Ga", 0.6666, 0.1656, 0.0572], ["Ga", 0.833, 0.5007, 0.0587], ["Ga", 1.0, 0.8342, 0.0569], ["Ga", 0.9995, 0.331, 0.0574], ["N", 0.0, 0.5, 0.0721], ["N", 0.1667, 0.8333, 0.0721], ["N", 0.0, 0.0, 0.0721], ["N", 0.1667, 0.3333, 0.0721], ["N", 0.3333, 0.6667, 0.0721], ["N", 0.3333, 0.1667, 0.0721], ["N", 0.5, 0.5, 0.0721], ["N", 0.6667, 0.8333, 0.0721], ["N", 0.5, 0.0, 0.0721], ["N", 0.6667, 0.3333, 0.0721], ["N", 0.8333, 0.6667, 0.0721], ["N", 0.8333, 0.1667, 0.0721], ["Ga", 0.0, 0.5, 0.1156], ["Ga", 0.1667, 0.8333, 0.1156], ["Ga", 0.0, 0.0, 0.1156], ["Ga", 0.1667, 0.3333, 0.1156], ["Ga", 0.3333, 0.6667, 0.1156], ["Ga", 0.3333, 0.1667, 0.1156], ["Ga", 0.5, 0.5, 0.1156], ["Ga", 0.6667, 0.8333, 0.1156], ["Ga", 0.5, 0.0, 0.1156], ["Ga", 0.6667, 0.3333, 0.1156], ["Ga", 0.8333, 0.6667, 0.1156], ["Ga", 0.8333, 0.1667, 0.1156], ["N", 0.1667, 0.6667, 0.1299], ["N", 0.3333, 1.0, 0.1299], ["N", 0.1667, 0.1667, 0.1299], ["N", 0.3333, 0.5, 0.1299], ["N", 0.5, 0.8333, 0.1299], ["N", 0.5, 0.3333, 0.1299], ["N", 0.6667, 0.6667, 0.1299], ["N", 0.8333, 1.0, 0.1299], ["N", 0.6667, 0.1667, 0.1299], ["N", 0.8333, 0.5, 0.1299], ["N", 0.0, 0.8333, 0.1299], ["N", 1.0, 0.3333, 0.1299], ["Ga", 0.1667, 0.6667, 0.1734], ["Ga", 0.3333, 1.0, 0.1734], ["Ga", 0.1667, 0.1667, 0.1734], ["Ga", 0.3333, 0.5, 0.1734], ["Ga", 0.5, 0.8333, 0.1734], ["Ga", 0.5, 0.3333, 0.1734], ["Ga", 0.6667, 0.6667, 0.1734], ["Ga", 0.8333, 1.0, 0.1734], ["Ga", 0.6667, 0.1667, 0.1734], ["Ga", 0.8333, 0.5, 0.1734], ["Ga", 0.0, 0.8333, 0.1734], ["Ga", 1.0, 0.3333, 0.1734], ["N", 0.0, 0.5, 0.1877], ["N", 0.1667, 0.8333, 0.1877], ["N", 0.0, 0.0, 0.1877], ["N", 0.1667, 0.3333, 0.1877], ["N", 0.3333, 0.6667, 0.1877], ["N", 0.3333, 0.1667, 0.1877], ["N", 0.5, 0.5, 0.1877], ["N", 0.6667, 0.8333, 0.1877], ["N", 0.5, 0.0, 0.1877], ["N", 0.6667, 0.3333, 0.1877], ["N", 0.8333, 0.6667, 0.1877], ["N", 0.8333, 0.1667, 0.1877], ["Ga", 0.0, 0.5, 0.2312], ["Ga", 0.1667, 0.8333, 0.2312], ["Ga", 0.0, 0.0, 0.2312], ["Ga", 0.1667, 0.3333, 0.2312], ["Ga", 0.3333, 0.6667, 0.2312], ["Ga", 0.3333, 0.1667, 0.2312], ["Ga", 0.5, 0.5, 0.2312], ["Ga", 0.6667, 0.8333, 0.2312], ["Ga", 0.5, 0.0, 0.2312], ["Ga", 0.6667, 0.3333, 0.2312], ["Ga", 0.8333, 0.6667, 0.2312], ["Ga", 0.8333, 0.1667, 0.2312], ["N", 0.1667, 0.6667, 0.2455], ["N", 0.3333, 1.0, 0.2455], ["N", 0.1667, 0.1667, 0.2455], ["N", 0.3333, 0.5, 0.2455], ["N", 0.5, 0.8333, 0.2455], ["N", 0.5, 0.3333, 0.2455], ["N", 0.6667, 0.6667, 0.2455], ["N", 0.8333, 1.0, 0.2455], ["N", 0.6667, 0.1667, 0.2455], ["N", 0.8333, 0.5, 0.2455], ["N", 0.0, 0.8333, 0.2455], ["N", 1.0, 0.3333, 0.2455], ["H", 0.3333, 1.0, 0.2682], ["H", 0.1667, 0.1667, 0.2682], ["H", 0.3333, 0.5, 0.2682], ["H", 0.5, 0.8333, 0.2682], ["H", 0.6667, 0.6667, 0.2682], ["H", 0.6667, 0.1667, 0.2682], ["H", 0.8333, 0.5, 0.2682], ["H", 0.0, 0.8333, 0.2682], ["H", 1.0, 0.3333, 0.2682], ["O", 0.9112, 0.0037, 0.779], ["Ti", 0.9142, 0.2738, 0.7651], ["Pr", 0.6291, 0.1943, 0.8129], ["Ti", 0.6661, 0.0027, 0.6813], ["O", 0.0747, 0.4352, 0.8616], ["Pr", 0.9819, 0.2211, 0.9197], ["O", 0.1538, 0.325, 0.9568], ["O", 0.9221, 0.1585, 0.7332], ["O", 0.8842, 0.6764, 0.8186], ["O", 0.0393, 0.6686, 0.7704], ["O", 0.8468, 0.6649, 0.6647], ["O", 0.9269, 0.6527, 0.7145], ["O", 0.6008, 0.5056, 0.8361], ["O", 0.6192, 0.8233, 0.6679], ["Ti", 0.1473, 0.6571, 0.9447], ["O", 0.0703, 0.9681, 0.8263], ["O", 0.0563, 0.4359, 0.7447], ["O", 0.7874, 0.3874, 0.8427], ["Ti", 0.8372, 0.5032, 0.6848], ["Ti", 0.7142, 0.6298, 0.8063], ["O", 0.175, 0.1338, 0.7707], ["O", 0.7158, 0.3604, 0.9619], ["O", 0.0004, 0.5106, 0.9627], ["O", 0.3956, 0.4566, 0.7803], ["Pr", 0.1986, 0.9162, 0.7681], ["O", 0.823, 0.9797, 0.9107], ["Pr", 0.0072, 0.5261, 0.8154], ["Pr", 0.6866, 0.879, 0.865], ["O", 0.3643, 0.8302, 0.7776], ["O", 0.0476, 0.9282, 0.7268], ["O", 0.207, 0.6316, 0.9059], ["O", 0.6971, 0.4498, 0.905], ["Pr", 0.2702, 0.1099, 0.8599], ["O", 0.8993, 0.3858, 0.9107], ["O", 0.6419, 0.8034, 0.9592], ["O", 0.3127, 0.6565, 0.6623], ["Ti", 0.8715, 0.5477, 0.7509], ["Ti", 0.3294, 0.28, 0.7902], ["O", 0.4814, 0.5067, 0.9601], ["O", 0.8306, 0.774, 0.8731], ["O", 0.2564, 0.6104, 0.8126], ["Ti", 0.7195, 0.9456, 0.7908], ["O", 0.362, 0.2058, 0.6673], ["Pr", 0.2952, 0.4753, 0.8568], ["Pr", 0.3663, 0.8718, 0.8914], ["O", 0.5284, 0.9885, 0.9563], ["O", 0.7803, 0.3922, 0.719], ["Ti", 0.3349, 0.3343, 0.6912], ["O", 0.4737, 0.5156, 0.6669], ["Pr", 0.0363, 0.3358, 0.6963], ["Ti", 0.9987, 0.8282, 0.6871], ["Ti", 0.8305, 0.5011, 0.9367], ["O", 0.4185, 0.7596, 0.7192], ["Ti", 0.9811, 0.8049, 0.8525], ["Ti", 0.4883, 0.9099, 0.7429], ["Pr", 0.5329, 0.2005, 0.7027], ["O", 0.2284, 0.2613, 0.8249], ["Ti", 0.0187, 0.1055, 0.8117], ["O", 0.7341, 0.1177, 0.778], ["Pr", 0.3182, 0.2899, 0.9327], ["O", 0.6781, 0.3667, 0.6645], ["O", 0.4115, 0.1884, 0.962], ["O", 0.3967, 0.5118, 0.906], ["O", 0.3225, 0.9032, 0.8395], ["O", 0.3173, 0.6526, 0.9591], ["O", 0.6156, 0.0321, 0.8988], ["O", 0.3098, 0.4939, 0.7101], ["O", 0.1863, 0.2386, 0.889], ["O", 0.8337, 0.387, 0.779], ["O", 0.4442, 0.3333, 0.7194], ["Pr", 0.9478, 0.8483, 0.9238], ["O", 0.6374, 0.0452, 0.7181], ["O", 0.1637, 0.2135, 0.7137], ["O", 0.5286, 0.2478, 0.8602], ["O", 0.9738, 0.4822, 0.6661], ["O", 0.1413, 0.8383, 0.6671], ["O", 0.1812, 0.8207, 0.959], ["O", 0.5884, 0.9542, 0.8207], ["O", 0.5327, 0.0291, 0.6642], ["O", 0.5322, 0.7878, 0.9113], ["O", 0.6967, 0.7816, 0.8135], ["O", 0.3624, 0.0784, 0.9037], ["O", 0.9671, 0.9508, 0.6667], ["Ti", 0.4269, 0.6433, 0.6864], ["Ti", 0.6651, 0.9557, 0.9349], ["O", 0.8306, 0.6495, 0.9582], ["O", 0.9982, 0.6508, 0.9181], ["O", 0.8267, 0.1497, 0.666], ["O", 0.1823, 0.3256, 0.6626], ["Ti", 0.6664, 0.4207, 0.8629], ["Pr", 0.2917, 0.5762, 0.7596], ["Pr", 0.5743, 0.1898, 0.9258], ["O", 0.4348, 0.7376, 0.8555], ["O", 0.8063, 0.1267, 0.9566], ["O", 0.0376, 0.0274, 0.9562], ["O", 0.0213, 0.2847, 0.7957], ["Ti", 0.4569, 0.6343, 0.9367], ["O", 0.4242, 0.188, 0.798], ["O", 0.6026, 0.8442, 0.7628], ["O", 0.1041, 0.8993, 0.8828], ["Ti", 0.3905, 0.805, 0.8215], ["Ti", 0.0442, 0.0865, 0.739], ["Ti", 0.0295, 0.5348, 0.8872], ["O", 0.3911, 0.0071, 0.7368], ["O", 0.7403, 0.5777, 0.768], ["O", 0.0266, 0.6545, 0.859], ["O", 0.8749, 0.0609, 0.8345]]}, "definitions": "The barrier for holes is the channel's valence edge less the insulator's, and that for electrons is the insulator's conduction edge less the channel's. By our own rule, the glass's valence edge passes over one filled level for every 20 anions, which in oxides usually puts it 0.2 to 0.7 eV under the highest, and with nitrogen can put it further. Its conduction edge passes over up to as many empty levels that are spread over fewer than ten atoms.", "run_times": ["r²SCAN and HSE06 on the channel's crystal in our DFT code (4 atoms): 11 s on 16 vCPUs (Intel Xeon).", "melt, quench and vibrations of the glass with PET-MAD, 6 runs (98 atoms): 2,115 to 2,864 s each on 4 vCPUs (AMD EPYC).", "r²SCAN relaxation of the glass in our DFT code, 6 runs (98 atoms): 189 to 895 s each on 16 vCPUs (AMD EPYC).", "levels of the glass in our DFT code, once with HSE06 and twice with dielectric-dependent PBE0, 6 runs (98 atoms): 251 to 770 s each on 16 vCPUs (AMD EPYC, Intel Xeon).", "melt and quench of the insulator on the channel with PET-MAD, 10 runs (275 atoms): 1,199 to 3,864 s each on 16 vCPUs (AMD EPYC).", "r²SCAN relaxation of the stack in our DFT code, 10 runs (365 atoms): 576 to 1,372 s each on 16 vCPUs (AMD EPYC, Intel Xeon)."]}